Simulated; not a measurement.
{"formula": "Ta3TeIBr6", "space_group": "P3m1", "property": "relaxed structure and formation energy", "method": {"name": "r²SCAN+rVV10", "program": "dft", "known_error": "On layered crystals in our tests, it missed measured formation enthalpies by 0.08 eV per atom and volumes by 1.9% on average. Its competing phases and elements may have used any of our builds. Put on one zero, their energies agreed within 0.13 meV per atom in nine of ten, but about one magnetic run in fifty ended in another state."}, "notes": ["The values with spin–orbit coupling rest on a further run, with no atom moved. All the others leave it out.", "The hull is built from a list of measured and predicted phases of these elements, in the same method. Most of those were relaxed by a learned potential and then loosely by DFT, which in a few left the potential's cell as it was.", "In our tests the cohesive energies of 22 transition metals missed by 0.4 eV per atom on average, and a compound carries its elements' errors in proportion.", "A label such as Br1 counts that element's sites, in the structure's order.", "The formation energy is relative to bcc Ta, trigonal Te, solid I₂ and solid Br₂.", "Our list of phases has no other structure of this formula, so none was compared."], "caution": "Some of these results are doubtful; see the notes after them.", "structure": {"cell": {"a": 7.236, "c": 6.779}, "sites": [["Ta", "3d", 0.1339, 0.8661, 0], ["Te", "1a", 0, 0, 0.3132], ["I", "1b", "1/3", "2/3", 0.7589], ["Br", "3d", 0.5, 0.5, 0.2023], ["Br", "3d", 0.8324, 0.1676, 0.753]], "relaxed_in": "r²SCAN+rVV10", "before_relaxation": {"source": "a calculated one, made by putting other elements into a structure from the Materials Project or the Crystallography Open Database and relaxing it with the learned potential PET-OMat", "space_group": "P3m1", "cell": {"a": 7.329, "c": 8.123}, "sites": [["Ta", "3d", 0.1337, 0.8663, 0], ["Te", "1a", 0, 0, 0.2642], ["I", "1b", "1/3", "2/3", 0.8018], ["Br", "3d", 0.4989, 0.5011, 0.1662], ["Br", "3d", 0.8356, 0.1644, 0.7893]]}}, "values": {"formation_energy_eV_per_atom": -0.914, "energy_above_hull_meV_per_atom": 0, "cohesive_energy_eV_per_atom": 4.36, "band_gap_eV": 0.9, "gap_is_direct": true, "least_direct_gap_eV": 0.9, "density_g_per_cm3": 6.9, "volume_Å3_per_atom": 27.95, "magnetic_order": "none", "formation_energy_with_spin_orbit_eV_per_atom": -0.906, "band_gap_with_spin_orbit_eV": 0.91, "least_direct_gap_with_spin_orbit_eV": 0.91, "dimensions_of_bonding": 2, "is_polar": true, "nearest_neighbours_Å": {"Ta–Br": 2.55, "Ta–Te": 2.71, "Ta–I": 2.99}, "neighbours": {"Ta": "4 Br (2 at 2.55 and 2 at 2.70 Å), 1 Te at 2.71 Å, 2 Ta at 2.91 Å and 1 I at 2.99 Å [TaBr₄TeI octahedron, angles 80 to 111°]", "Te": "3 Ta at 2.71 Å", "I": "3 Ta at 2.99 Å", "Br1": "2 Ta at 2.70 Å (107° apart)", "Br2": "2 Ta at 2.55 Å (69° apart)"}, "lowest_mixture_of_other_formulas": [{"formula": "Ta3TeBr7", "space_group": "P6_3mc", "share_of_atoms": 0.857, "formation_energy_eV_per_atom": -0.969, "structure_is_by_analogy": true}, {"formula": "Ta3TeI7", "space_group": "P6_3mc", "share_of_atoms": 0.143, "formation_energy_eV_per_atom": -0.554, "structure_is_from": "the Materials Project"}], "energy_above_that_mixture_meV_per_atom": -4}, "notes_on_the_results": {"notes": ["DFT reaches this structure both by itself and after a learned potential has taken the relaxation's first steps. No distortion of lower symmetry was looked for, except any that an order of spins or orbitals brings, so the crystal may be unstable against one.", "Through its 1 Te, 1 I and 4 Br, Ta shares edges with 4 Ta.", "The strongest bonds, judged by their lengths, form layers, and the shortest contact between those is Te–Br at 3.65 Å.", "No lower state came from starting with parallel or opposed spins.", "The band gap is direct, at M.", "At its size, the gap in r²SCAN+rVV10 is typically 20 to 40% too narrow, by our tests, and can be under half the real one."]}, "run_times": {"relaxation_and_ground_state": ["The learned potential PET-MAD, first guess at the structure, which DFT may not use (11 atoms): 12 s on 4 vCPUs (AMD EPYC).", "r²SCAN+rVV10 single point, 7 runs (11 atoms): from 6 s (48 k-points, light settings) to 23 s (48 k-points, spin-polarised, light settings) on 4 vCPUs, summing to 96 s.", "r²SCAN+rVV10 relaxation, 3 runs (11 atoms): from 7 s (4×4×4 k-mesh, 7 steps) to 12 s (150 k-points, 2 steps) on 16 vCPUs, summing to 28 s.", "r²SCAN+rVV10 relaxation, 2 runs (11 atoms): 14 s (36 k-points, 7 steps) and 22 s (48 k-points, 5 steps) on 4 vCPUs.", "r²SCAN+rVV10 single point with band energies, 2 runs (11 atoms, 5×5×5 k-mesh): 12 s (bands at 26 k-points) and 13 s (bands at 75 k-points) on 16 vCPUs (Intel Xeon).", "r²SCAN+rVV10+SOC single point with band energies (11 atoms, 48 k-points, bands at 9 k-points): 13 s on 16 vCPUs (Intel Xeon).", "Together these used 27 vCPU-minutes."]}}